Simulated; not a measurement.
{"material": "amorphous Sn₃₈Zn₃₇In₂₅ oxide", "family": "amorphous oxide semiconductors", "design": {"base": "In", "second": "Zn", "second_percent": 37, "third": "Sn", "third_percent": 38, "fourth": null, "fourth_percent": 0}, "nominal_atomic_percent": {"In": 9.98, "O": 60.08, "Sn": 15.17, "Zn": 14.77}, "method": "One cell of this glass, which learned potentials quenched from the melt and DFT then relaxed. One cell's values scatter about the glass's. Springs kept the hot anions from pairing. So fast a quench leaves more disorder than a real glass has, and the composition may really crystallise or unmix. VASP then calculated the cells in r²SCAN+rVV10 at one k-point, without spin. A cell counts as relaxed if no force is over 0.15 eV/Å. A learned potential proposes how the ions follow a strain or a field, and directions in which it slides are pinned. That can leave one cell's modulus a fifth too high. The moduli are Voigt's averages, an upper bound. Neighbours are counted within 1.32 times the cation's usual distance to its three nearest anions, and their means are over the cations. The mean bond length averages each kind of bond's median. The formation energy is from the elements' crystals and molecules, whose runs had their own cutoff and k-meshes, with no correction. The electrons' responses are plain r²SCAN's. The spectrum is of independent electrons on a finer mesh, with the empty bands raised by HSE06's shift. Tauc's line is fitted where α is 30,000 to 200,000 per cm, and no gap is given where it ends well below the cells' lowest transitions. The index is at 633 nm, from ε∞ in a finite field, with that spectrum's dispersion.", "check_against_measurements": {"summary": "Against measurements on dense films and bulk glasses of oxides and oxynitrides, this method's mean error, and its root-mean-square error in a change, were: density 1% low and 5% (45 cases); Young's modulus 18% low and 21% (29 cases); index 1% high and 3% (34 cases); dielectric constant κ 3% low and 37% (76 cases); Tauc gap 13% low and 23% (31 cases, and 1 with no value). Over amorphous materials of all sorts, they were 1% high and 2% for 50 bond lengths, and 1% high and 13% for 53 coordination numbers. No formation energy or thermal conductivity was compared.", "properties": {"density": {"bar": "met", "least_change_taken_as_resolved": "12%"}, "Young's modulus": {"bar": "missed, with an error in a change of 21% (23% among films), against a bar of 11% and 64% for predicting no change", "least_change_taken_as_resolved": "26%"}, "refractive index": {"bar": "missed, with an error in a change of 4.1% among films, against a bar of 3.5% and 19% for predicting no change", "least_change_taken_as_resolved": "7%"}, "dielectric constant κ": {"bar": "missed, with an error in a change of 37% (45% among films), against a bar of 15% and 90% for predicting no change", "least_change_taken_as_resolved": "57%"}, "mean bond length": {"bar": "missed, with an error in a change of 2.7% among films, against a bar of 2% and 22% for predicting no change", "least_change_taken_as_resolved": "4%"}, "mean coordination number": {"bar": "missed, with an error in a change of 13% (15% among films), against a bar of 10% and 69% for predicting no change", "least_change_taken_as_resolved": "17%"}}}, "atoms_in_the_cell": {"In": 10, "O": 60, "Sn": 15, "Zn": 15}, "density_g_per_cm3": 6.569, "youngs_modulus_gpa": 128.716, "mean_coordination": 5.35, "mean_bond_length_angstrom": 2.072, "formation_energy_ev_per_atom": -1.742, "bulk_modulus_gpa": 117.614, "shear_modulus_gpa": 48.845, "failures": [], "structure_from_the_learned_potential": {"cubic_cell_side_angstrom": 10.74, "positions_angstrom": {"In": [[4.405, 4.758, 1.043], [0.111, 7.69, 8.504], [10.328, 3.941, 7.82], [1.188, 0.386, 2.492], [10.128, 0.194, 6.079], [9.081, 9.427, 0.792], [6.798, 9.661, 3.236], [1.511, 4.164, 1.974], [5.417, 4.977, 8.707], [5.068, 10.504, 8.79]], "O": [[7.045, 0.933, 9.649], [2.889, 3.374, 0.568], [3.471, 9.343, 7.844], [8.473, 10.052, 4.775], [2.311, 2.403, 3.286], [7.679, 0.168, 1.762], [5.68, 1.254, 7.345], [9.261, 7.065, 4.233], [6.88, 6.169, 9.849], [8.058, 2.795, 0.906], [8.3, 2.465, 3.978], [3.222, 10.614, 2.912], [0.111, 4.033, 3.571], [0.737, 9.441, 5.204], [5.417, 8.864, 1.876], [8.343, 0.644, 7.199], [2.964, 0.953, 5.631], [4.85, 0.468, 0.188], [3.117, 1.071, 8.793], [3.72, 8.642, 5.099], [0.138, 2.232, 6.604], [9.716, 4.995, 6.208], [10.556, 3.795, 0.591], [0.812, 1.856, 9.662], [4.822, 2.924, 4.99], [8.984, 2.895, 9.016], [1.02, 6.066, 1.167], [1.306, 6.882, 4.153], [4.544, 6.598, 7.589], [0.841, 10.156, 7.595], [1.844, 6.956, 7.629], [2.866, 8.095, 1.892], [2.072, 10.644, 0.572], [9.674, 5.811, 8.958], [2.158, 4.222, 5.573], [10.26, 1.363, 1.737], [9.182, 8.508, 7.586], [7.202, 6.774, 6.709], [3.962, 5.945, 10.065], [7.144, 4.921, 4.209], [8.682, 5.373, 1.695], [0.093, 1.03, 4.223], [5.74, 3.579, 10.521], [4.513, 6.256, 4.813], [3.276, 5.201, 2.763], [5.374, 2.392, 2.396], [6.11, 9.271, 7.116], [10.08, 7.757, 10.613], [1.704, 8.558, 9.797], [6.85, 3.979, 7.461], [7.834, 8.057, 1.864], [7.527, 8.829, 9.973], [1.373, 4.381, 8.71], [3.833, 3.697, 8.005], [9.867, 10.692, 9.992], [6.032, 6.052, 1.655], [5.76, 0.33, 4.358], [0.028, 9.3, 2.158], [4.623, 8.663, 10.129], [6.642, 7.929, 4.401]], "Sn": [[7.335, 2.173, 8.101], [2.531, 2.928, 9.427], [10.084, 5.733, 0.205], [7.584, 6.501, 3.143], [6.278, 7.728, 0.395], [6.385, 1.63, 0.768], [3.163, 7.185, 3.644], [1.017, 2.708, 4.887], [5.408, 7.651, 6.07], [1.43, 10.68, 9.415], [3.321, 7.557, 8.934], [4.116, 1.393, 3.826], [2.422, 9.779, 6.184], [3.808, 9.761, 1.149], [9.778, 2.008, 10.671]], "Zn": [[4.089, 2.194, 6.771], [8.428, 8.144, 5.717], [0.005, 8.316, 3.815], [6.536, 3.06, 3.964], [2.437, 5.145, 7.232], [3.827, 4.485, 4.564], [8.402, 10.055, 8.693], [9.138, 3.562, 2.637], [1.121, 8.018, 0.985], [6.757, 0.007, 6.0], [10.701, 5.665, 4.743], [7.279, 4.648, 0.446], [7.801, 5.029, 6.035], [8.988, 0.865, 3.266], [7.959, 7.121, 8.505]]}}, "structure_relaxed_by_dft": {"cubic_cell_side_angstrom": 10.717, "positions_angstrom": {"In": [[4.406, 4.724, 1.045], [0.113, 7.717, 8.465], [10.312, 3.934, 7.817], [1.186, 0.398, 2.491], [10.108, 0.188, 6.088], [9.06, 9.415, 0.787], [6.783, 9.641, 3.233], [1.504, 4.149, 1.968], [5.406, 4.971, 8.675], [5.043, 10.474, 8.765]], "O": [[7.052, 0.925, 9.637], [2.888, 3.346, 0.572], [3.477, 9.305, 7.814], [8.46, 10.035, 4.756], [2.306, 2.391, 3.274], [7.651, 0.168, 1.748], [5.658, 1.253, 7.343], [9.242, 7.045, 4.226], [6.859, 6.144, 9.835], [8.036, 2.798, 0.915], [8.291, 2.455, 3.984], [3.218, 10.577, 2.911], [0.112, 4.015, 3.565], [0.724, 9.401, 5.21], [5.404, 8.844, 1.878], [8.324, 0.672, 7.168], [2.946, 0.949, 5.616], [4.839, 0.459, 0.179], [3.101, 1.062, 8.766], [3.713, 8.621, 5.086], [0.165, 2.216, 6.623], [9.704, 4.966, 6.188], [10.532, 3.793, 0.586], [0.804, 1.876, 9.633], [4.822, 2.905, 4.984], [8.951, 2.905, 9.006], [1.027, 6.051, 1.155], [1.318, 6.864, 4.143], [4.52, 6.581, 7.567], [0.83, 10.113, 7.595], [1.834, 6.965, 7.591], [2.865, 8.073, 1.88], [2.062, 10.633, 0.576], [9.651, 5.812, 8.923], [2.173, 4.195, 5.57], [10.23, 1.364, 1.738], [9.157, 8.516, 7.546], [7.176, 6.752, 6.713], [3.939, 5.917, 10.046], [7.121, 4.908, 4.199], [8.675, 5.375, 1.692], [0.102, 1.018, 4.232], [5.728, 3.55, 10.473], [4.517, 6.238, 4.804], [3.272, 5.183, 2.753], [5.355, 2.393, 2.383], [6.107, 9.26, 7.111], [10.058, 7.755, 10.581], [1.707, 8.546, 9.784], [6.83, 3.973, 7.436], [7.82, 8.043, 1.855], [7.507, 8.803, 9.948], [1.378, 4.404, 8.709], [3.829, 3.693, 7.987], [9.859, 10.673, 9.961], [6.013, 6.033, 1.656], [5.736, 0.321, 4.352], [0.027, 9.29, 2.152], [4.609, 8.63, 10.108], [6.626, 7.907, 4.39]], "Sn": [[7.308, 2.175, 8.093], [2.529, 2.931, 9.402], [10.065, 5.73, 0.193], [7.568, 6.484, 3.133], [6.261, 7.708, 0.394], [6.37, 1.624, 0.766], [3.173, 7.164, 3.627], [1.015, 2.698, 4.886], [5.397, 7.64, 6.062], [1.4, 10.672, 9.407], [3.303, 7.531, 8.921], [4.103, 1.391, 3.813], [2.417, 9.754, 6.17], [3.796, 9.739, 1.143], [9.754, 2.012, 10.649]], "Zn": [[4.064, 2.189, 6.759], [8.403, 8.13, 5.704], [0.005, 8.293, 3.798], [6.529, 3.049, 3.961], [2.441, 5.151, 7.207], [3.839, 4.471, 4.548], [8.352, 10.036, 8.658], [9.117, 3.551, 2.626], [1.117, 8.002, 0.985], [6.745, 0.026, 5.987], [10.686, 5.65, 4.729], [7.27, 4.63, 0.436], [7.789, 5.018, 6.019], [8.971, 0.846, 3.282], [7.949, 7.104, 8.493]]}}, "run_times": ["melt and quench on the learned potential PET-MAD-S 1.6 (with VASP's single points, to correct its pressure), 6 runs (98 to 103 atoms): 2,152 to 4,058 s each on 16 vCPUs (AMD EPYC, Intel Xeon).", "r²SCAN+rVV10 relaxation in VASP, 6 runs (98 to 103 atoms): 667 to 4,231 s each on 16 vCPUs (AMD EPYC, Intel Xeon).", "r²SCAN response to a field in VASP, 4 runs (98 to 100 atoms): 2,869 to 4,040 s each on 16 vCPUs (AMD EPYC).", "r²SCAN response to a field in VASP (again, by damped steps, as the Born charges had missed their sum rule) (100 atoms): 8,567 s on 16 vCPUs (AMD EPYC).", "r²SCAN+rVV10 force constants in VASP, 4 runs (98 to 100 atoms): 1,500 to 4,390 s each on 16 vCPUs (AMD EPYC, Intel Xeon).", "r²SCAN+rVV10 elastic constants in VASP, 6 runs (98 to 103 atoms): 2,606 to 3,869 s each on 16 vCPUs (AMD EPYC, Intel Xeon).", "HSE06 levels in VASP, 4 runs (98 to 100 atoms): 355 to 494 s each on 16 vCPUs (AMD EPYC).", "r²SCAN optical spectrum in VASP, 4 runs (98 to 100 atoms): 2,055 to 2,868 s each on 16 vCPUs (AMD EPYC)."]}